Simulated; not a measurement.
{"material": "amorphous SiO₂/largely crystalline HfO₂ with an oxide layer of 75% V and 25% Lu", "family": "dipole layers between amorphous silica and largely crystalline hafnia", "design": {"dopant": "Lu", "codopant": "V", "share": 75}, "added_cations_1e14_per_cm2": {"Lu": 1.81, "V": 5.44}, "method": "Learned potentials made this structure. NEP89 quenched the two films, and PET-MAD relaxed them, and then, with every mass set to 25 u, melted the middle of the stack at 5000 K, held it at 3200 K for 4.5 ps, cooled it to 1400 K in 9 ps and then to 100 K, and relaxed it. r²SCAN at 500 eV (PAW, Γ point, dipole correction) then relaxed it for up to 12 steps, towards 0.12 eV/Å. Atoms tagged 0 stayed where the potentials put them, and those tagged 2 moved as one body. The undoped stacks' and crystalline oxides' values were calculated beforehand in the DFT code, with the same PAW files. A threshold shift is the vacuum step of a blank, which is the same stack with a layer of HfO₂, less this stack's.", "check_against_measurements": "This method missed its check: for six elements, differences between mean shifts were 0.32 V off, where 0.25 was allowed and predicting no change gives 0.44. That supports a large change's direction, and not its size. The other quantities are unchecked. No measured shift was compared for Lu. No measured shift was compared for V.", "limits": "There is no silicon channel, gate metal or fixed charge, and the layer was put at the interface by hand. The potentials have no explicit long-range electrostatics. PET-MAD's energies favour large dipoles more than r²SCAN's do, so it probably exaggerates differences between layers. The slab's free faces can set its gap. The melt's height is fixed by an assumed volume for each oxide, which the added thickness mostly repeats.", "note": "This is one small glass. Its step scatters from glass to glass by 0.6 to 1.2 V, depending on the layer, so only the mean of many is a prediction. A state's shares are as the DFT code divides it among the atoms, and another division would give other shares.", "zero_of_the_shifts": "The blank only adds HfO₂ to HfO₂, which should shift nothing, yet its vacuum step lies 0.26 ± 0.05 V from that of the stack with no layer, for an unknown cause. So the zero of these shifts is unsure by about that much, and those from the blank were mostly more negative than the measured ones. This layer's mean shift is negative from the blank and positive from the stack with no layer, so the calculation doesn't show which way it moves a threshold.", "threshold_shift_of_all_cells_V": {"mean": -0.112, "standard_error": 0.066, "cells": 127, "mean_from_the_stack_with_no_layer": 0.15}, "r2SCAN": {"vacuum_step_hafnia_less_silica_eV": -1.368, "slab_gap_eV": 2.355, "highest_filled_state_shares": {"Si": 0.01, "O": 0.93, "Hf": 0.04, "V": 0.02, "Lu": 0.01}, "lowest_empty_state_shares": {"Si": 0.01, "O": 0.27, "Hf": 0.01, "V": 0.71, "Lu": 0.0}, "threshold_shift_V": -0.937, "largest_force_left_eV_per_angstrom": 0.512, "dopants": {"Lu": {"effective_coordination_number": 5.06, "oxygen_bond_angstrom": 2.203, "share_of_its_oxygens_on_Si": 0.2, "share_of_its_oxygens_on_Hf": 0.6}, "V": {"effective_coordination_number": 3.92, "oxygen_bond_angstrom": 1.729, "share_of_its_oxygens_on_Si": 0.35, "share_of_its_oxygens_on_Hf": 0.35}}, "Si_O_Si_bridges": 42, "oxygens_on_one_Si": 12, "O_O_bonds": 0}, "structure_from_the_learned_potentials": {"cell_angstrom": [10.5, 10.5, 30.0], "elements": "Si O Si Si Si O O Si O O Si O O O O O Si O Si O O O O Si O Si Si O O O O Si O O O Si Si Si O O O Si Si Si Si O Si O O O O O O Si O O Si O O O O O O O O O Si O O Si O O Hf Hf O O O O Hf O Hf O O O O O O O Hf O O O O Hf Hf O O O Hf Hf O O Hf Hf O O O Hf O O O O O O O Hf Hf O Hf O O O O O O O O Hf O Hf O Hf Hf O O Hf O Hf O Hf O Hf Hf O O O O O O V O O O V O O Lu O O O O O O Lu O V O V V V", "tags": "00010100000110000111010101100011010000111011011010101100001101001110101121222121112211121121222212212221221122112221221111221112121121122122111111111111111111111111111111", "positions_angstrom": [[4.517, 4.554, 6.34], [3.075, 4.313, 7.034], [4.161, 9.939, 6.358], [6.488, 8.849, 11.94], [8.043, 7.101, 6.423], [4.104, 0.829, 10.435], [4.951, 3.144, 5.684], [3.866, 0.668, 8.838], [1.1, 3.578, 8.701], [8.564, 9.489, 8.789], [5.426, 1.963, 6.701], [10.018, 10.378, 10.941], [0.679, 5.449, 15.543], [9.339, 2.092, 8.429], [1.422, 2.11, 6.593], [8.844, 5.83, 5.827], [1.598, 0.598, 7.174], [2.504, 7.238, 13.465], [3.274, 1.656, 11.603], [7.335, 9.517, 10.772], [9.036, 8.365, 6.485], [3.73, 5.813, 11.331], [6.899, 2.22, 7.267], [6.431, 5.65, 14.238], [2.257, 0.732, 8.652], [5.298, 6.218, 11.346], [8.894, 9.358, 10.351], [7.51, 6.721, 7.921], [4.508, 1.939, 8.055], [8.569, 0.456, 6.532], [9.944, 7.717, 13.555], [8.992, 7.265, 12.362], [5.689, 4.797, 7.447], [8.979, 9.801, 14.983], [2.621, 10.382, 6.138], [6.006, 6.187, 8.22], [9.541, 4.578, 6.542], [8.461, 1.982, 7.048], [0.535, 10.04, 13.427], [5.88, 6.048, 9.844], [9.359, 7.907, 10.908], [9.264, 9.726, 7.322], [2.694, 4.661, 11.83], [8.994, 0.252, 16.302], [1.624, 3.633, 7.148], [1.773, 1.065, 11.703], [0.885, 10.215, 11.86], [5.227, 0.574, 5.886], [5.137, 7.89, 11.615], [0.638, 4.596, 6.283], [1.22, 5.148, 11.341], [5.017, 7.252, 7.499], [0.057, 5.389, 20.838], [10.328, 9.008, 14.48], [9.304, 4.631, 8.176], [4.519, 5.859, 5.35], [5.155, 7.275, 5.872], [0.322, 10.137, 7.366], [7.486, 7.843, 12.717], [1.757, 8.914, 11.364], [6.736, 7.377, 5.488], [5.898, 10.195, 12.546], [4.384, 8.617, 5.451], [4.37, 9.854, 7.997], [9.138, 5.681, 12.094], [9.741, 3.578, 10.636], [10.265, 4.57, 11.806], [8.979, 3.137, 6.026], [8.887, 2.579, 19.112], [10.008, 3.449, 9.061], [3.137, 3.235, 11.205], [7.9, 5.962, 14.835], [3.531, 2.866, 23.13], [5.105, 6.353, 20.574], [8.774, 1.455, 22.645], [3.533, 1.494, 24.605], [1.784, 3.984, 22.828], [1.684, 8.356, 18.915], [0.032, 2.869, 23.126], [3.561, 7.901, 17.096], [5.083, 1.295, 20.52], [2.684, 4.546, 13.464], [5.279, 1.455, 22.644], [3.529, 6.754, 24.576], [0.202, 0.164, 20.764], [10.456, 7.916, 20.926], [5.381, 2.264, 18.677], [1.786, 9.241, 22.816], [7.174, 3.591, 19.007], [6.119, 4.094, 14.674], [7.031, 4.314, 24.649], [8.767, 5.098, 18.779], [3.528, 4.312, 24.65], [0.034, 8.124, 23.096], [5.279, 5.462, 24.214], [8.78, 3.981, 22.834], [6.818, 8.439, 17.097], [3.537, 9.55, 24.634], [8.784, 0.199, 24.222], [10.311, 9.353, 19.255], [5.279, 3.982, 22.838], [0.033, 4.314, 24.643], [7.034, 8.12, 23.101], [0.075, 4.066, 19.288], [0.03, 6.754, 24.568], [5.277, 6.709, 22.622], [3.543, 2.503, 21.065], [8.831, 6.488, 20.462], [5.288, 9.238, 22.819], [1.783, 6.714, 22.618], [8.936, 7.739, 18.93], [1.098, 5.804, 18.559], [7.028, 1.496, 24.606], [0.035, 9.552, 24.634], [0.033, 1.495, 24.596], [8.947, 1.319, 20.639], [3.535, 8.121, 23.098], [7.028, 6.754, 24.577], [5.23, 8.317, 16.057], [3.497, 7.997, 20.901], [5.402, 6.767, 14.838], [6.966, 2.29, 20.854], [8.775, 6.71, 22.619], [7.038, 9.551, 24.64], [2.817, 1.761, 17.082], [3.273, 0.269, 19.883], [8.346, 10.089, 20.009], [1.783, 5.462, 24.207], [7.114, 7.672, 20.91], [7.028, 2.868, 23.131], [0.054, 2.716, 21.016], [7.103, 8.771, 19.042], [8.781, 5.462, 24.209], [5.636, 9.988, 19.838], [6.621, 5.068, 20.226], [5.286, 0.2, 24.223], [1.787, 1.458, 22.643], [1.714, 6.646, 20.368], [8.784, 9.239, 22.817], [1.787, 0.2, 24.22], [5.388, 9.984, 14.991], [1.78, 1.523, 20.415], [3.775, 8.97, 19.038], [1.58, 2.906, 15.311], [0.835, 0.72, 18.471], [0.07, 3.782, 13.201], [9.16, 9.919, 17.656], [1.702, 2.945, 18.999], [7.741, 1.27, 16.348], [4.47, 1.444, 17.281], [6.122, 5.584, 12.564], [5.306, 7.556, 19.013], [0.649, 8.507, 15.758], [7.177, 2.819, 15.421], [3.378, 5.494, 20.316], [5.129, 1.923, 15.863], [1.638, 7.094, 16.868], [8.654, 3.339, 15.002], [10.481, 3.428, 17.267], [4.568, 10.243, 17.444], [3.495, 9.544, 13.262], [10.446, 1.098, 16.175], [7.181, 3.84, 17.015], [8.995, 5.024, 16.37], [4.099, 1.629, 13.006], [0.994, 1.984, 17.234], [6.759, 1.677, 13.947], [1.251, 4.219, 14.444], [5.398, 0.716, 13.828], [3.103, 8.263, 12.386]]}, "structure_after_r2SCAN": {"cell_angstrom": [10.5, 10.5, 30.0], "elements": "Si O Si Si Si O O Si O O Si O O O O O Si O Si O O O O Si O Si Si O O O O Si O O O Si Si Si O O O Si Si Si Si O Si O O O O O O Si O O Si O O O O O O O O O Si O O Si O O Hf Hf O O O O Hf O Hf O O O O O O O Hf O O O O Hf Hf O O O Hf Hf O O Hf Hf O O O Hf O O O O O O O Hf Hf O Hf O O O O O O O O Hf O Hf O Hf Hf O O Hf O Hf O Hf O Hf Hf O O O O O O V O O O V O O Lu O O O O O O Lu O V O V V V", "tags": "00010100000110000111010101100011010000111011011010101100001101001110101121222121112211121121222212212221221122112221221111221112121121122122111111111111111111111111111111", "positions_angstrom": [[4.517, 4.554, 6.34], [3.075, 4.313, 7.034], [4.161, 9.939, 6.358], [6.345, 8.79, 11.924], [8.043, 7.101, 6.423], [4.057, 0.822, 10.439], [4.951, 3.144, 5.684], [3.866, 0.668, 8.838], [1.1, 3.578, 8.701], [8.564, 9.489, 8.789], [5.426, 1.963, 6.701], [9.978, 10.119, 11.006], [0.321, 5.34, 15.456], [9.339, 2.092, 8.429], [1.422, 2.11, 6.593], [8.844, 5.83, 5.827], [1.598, 0.598, 7.174], [2.145, 6.943, 13.464], [3.141, 1.562, 11.597], [7.247, 9.459, 10.781], [9.036, 8.365, 6.485], [3.611, 5.735, 11.435], [6.899, 2.22, 7.267], [6.148, 5.582, 14.17], [2.257, 0.732, 8.652], [5.177, 6.155, 11.322], [8.796, 9.223, 10.343], [7.51, 6.721, 7.921], [4.508, 1.939, 8.055], [8.569, 0.456, 6.532], [9.828, 7.77, 13.363], [8.829, 7.17, 12.282], [5.689, 4.797, 7.447], [8.697, 9.774, 14.753], [2.621, 10.382, 6.138], [6.006, 6.187, 8.22], [9.541, 4.578, 6.542], [8.461, 1.982, 7.048], [0.469, 10.074, 13.495], [5.772, 6.025, 9.824], [9.146, 7.697, 10.768], [9.264, 9.726, 7.322], [2.58, 4.56, 11.914], [8.632, 0.16, 16.122], [1.624, 3.633, 7.148], [1.61, 1.021, 11.563], [0.836, 10.148, 11.927], [5.227, 0.574, 5.886], [5.004, 7.804, 11.615], [0.638, 4.596, 6.283], [1.115, 5.043, 11.391], [5.017, 7.252, 7.499], [-0.484, 5.22, 20.755], [10.096, 9.007, 14.386], [9.304, 4.631, 8.176], [4.519, 5.859, 5.35], [5.155, 7.275, 5.872], [0.322, 10.137, 7.366], [7.344, 7.758, 12.672], [1.899, 8.919, 11.633], [6.736, 7.377, 5.488], [5.621, 10.078, 12.495], [4.384, 8.617, 5.451], [4.37, 9.854, 7.997], [9.03, 5.577, 12.159], [9.652, 3.53, 10.615], [10.148, 4.475, 11.824], [8.979, 3.137, 6.026], [8.358, 2.42, 19.005], [10.008, 3.449, 9.061], [3.087, 3.163, 11.28], [7.563, 5.921, 14.856], [2.954, 2.674, 23.006], [4.522, 6.144, 20.466], [8.197, 1.263, 22.52], [2.956, 1.302, 24.48], [1.207, 3.792, 22.704], [1.164, 8.189, 18.77], [-0.545, 2.677, 23.001], [3.129, 7.777, 16.945], [4.522, 1.132, 20.388], [2.491, 4.391, 13.539], [4.703, 1.263, 22.52], [2.952, 6.562, 24.451], [-0.379, -0.025, 20.622], [9.893, 7.752, 20.79], [4.913, 2.079, 18.527], [1.209, 9.048, 22.692], [6.647, 3.419, 18.897], [5.772, 4.042, 14.596], [6.455, 4.122, 24.524], [8.237, 4.938, 18.734], [2.951, 4.12, 24.526], [-0.542, 7.932, 22.972], [4.703, 5.27, 24.09], [8.203, 3.789, 22.709], [6.192, 8.176, 17.007], [2.96, 9.358, 24.51], [8.208, 0.007, 24.098], [9.762, 9.189, 19.078], [4.702, 3.79, 22.714], [-0.543, 4.122, 24.519], [6.457, 7.928, 22.976], [-0.461, 3.89, 19.215], [-0.546, 6.562, 24.444], [4.7, 6.517, 22.498], [2.981, 2.314, 20.936], [8.305, 6.342, 20.354], [4.712, 9.046, 22.695], [1.207, 6.522, 22.494], [8.372, 7.578, 18.795], [0.528, 5.654, 18.452], [6.452, 1.304, 24.481], [-0.541, 9.359, 24.51], [-0.543, 1.303, 24.471], [8.384, 1.135, 20.514], [2.959, 7.929, 22.974], [6.452, 6.562, 24.452], [4.723, 8.296, 15.78], [2.914, 7.825, 20.778], [5.041, 6.702, 14.608], [6.409, 2.113, 20.735], [8.199, 6.518, 22.494], [6.461, 9.359, 24.515], [2.411, 1.604, 17.054], [2.734, 0.102, 19.732], [7.788, 9.965, 19.732], [1.206, 5.27, 24.082], [6.562, 7.494, 20.793], [6.452, 2.676, 23.007], [-0.498, 2.526, 20.897], [6.516, 8.553, 18.923], [8.204, 5.27, 24.085], [5.069, 9.819, 19.698], [6.024, 4.877, 20.095], [4.71, 0.008, 24.099], [1.21, 1.265, 22.518], [1.165, 6.492, 20.257], [8.207, 9.047, 22.693], [1.21, 0.008, 24.096], [5.603, 9.997, 15.023], [1.226, 1.322, 20.293], [3.256, 8.801, 18.893], [1.269, 2.812, 15.372], [0.344, 0.576, 18.369], [-0.104, 3.593, 13.171], [8.762, 9.713, 17.399], [1.187, 2.795, 18.901], [7.412, 1.215, 16.194], [4.063, 1.291, 17.095], [6.035, 5.476, 12.485], [4.724, 7.363, 18.946], [0.306, 8.437, 15.694], [6.873, 2.781, 15.305], [2.786, 5.307, 20.224], [4.716, 1.774, 15.658], [1.214, 6.964, 16.786], [8.335, 3.354, 14.908], [9.994, 3.299, 17.182], [4.114, 10.09, 17.232], [3.5, 8.997, 13.958], [10.075, 1.011, 16.06], [6.774, 3.719, 16.917], [8.616, 4.954, 16.395], [3.741, 1.3, 13.084], [0.579, 1.875, 17.172], [6.532, 1.71, 13.752], [0.995, 4.094, 14.452], [5.261, 0.636, 13.838], [3.024, 8.033, 12.702]]}, "run_times": ["melt and quench of 2 cells with the learned potential PET-MAD, 64 runs (170 atoms): 2,165 to 5,495 s each on 4 vCPUs (AMD EPYC, Intel Xeon).", "r²SCAN relaxation, 128 runs (170 atoms): 115 to 897 s each on 16 vCPUs (AMD EPYC, Intel Xeon).", "HSE06 single point, 4 runs (170 atoms): 672 to 1,406 s each on 16 vCPUs (AMD EPYC, Intel Xeon)."]}